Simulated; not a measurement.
{"formula": "Sr2NiCmO6", "space_group": "Fm-3m", "property": "band gap", "method": {"name": "HSE06, without phonons or spin–orbit coupling", "program": "dft"}, "notes": ["HSE06 exaggerates a metal's splitting of the spins, and can make a half-metal of one that really has no such gap, or no moments.", "The calculation keeps the crystal's symmetry, so it could miss a gap that needs orbitals or charges to order, or atoms to pair.", "The remaining notes are on the crystal's structure and ground state.", "Nearly all the compounds of Cm from which the hull is built are copies of like elements' compounds, so a missing competing phase is likelier than usual.", "The ground state's two gaps alone don't show whether spin–orbit coupling has inverted the bands.", "r²SCAN+U can choose the wrong magnetic order, or give one to a crystal that really has none."], "caution": "Some of these results are doubtful; see the notes after them.", "structure": {"cell": {"a": 8.071}, "sites": [["Sr", "8c", 0.25, 0.25, 0.25], ["Ni", "4a", 0, 0, 0], ["Cm", "4b", 0.5, 0.5, 0.5], ["O", "24e", 0.2429, 0, 0]], "relaxed_in": "r²SCAN+U (U = 2.4 eV on Ni)", "starting_structure": "a guess, made by putting other elements into another crystal's structure, with its cell estimated from like compounds, by learned potentials and a fit to DFT's volumes"}, "values": {"band_gap_eV": 0.0, "gap_of_one_spin_eV": 5.19, "sizes_of_the_largest_moments_within_atomic_spheres_μB": {"Cm": 5.09, "Ni": 1.3, "O": 0.17}}, "ground_state": {"method": "r²SCAN+U", "program": "dft", "energy_above_hull_meV_per_atom": 47, "band_gap_eV": 0.18, "band_gap_with_spin_orbit_eV": 0.42, "magnetic_order": "ferromagnetic"}, "notes_on_the_results": {"notes": ["The valence and conduction bands overlap, by at least 0.10 eV.", "It is a half-metal in HSE06: the minority spin has a gap of 5.19 eV, with the Fermi level about 1.3 eV above the gap's lower edge.", "In r²SCAN+U it isn't a half-metal."], "on_the_method": {"known_error": "In our tests HSE06 and r²SCAN disagreed on which magnets are half-metals, as on Co₂MnSi and Co₂FeSi, and we have no test of one spin's gap against measurement."}}, "run_times": {"this_property": ["HSE06 single point, 4 runs (10 atoms, 4×4×4 k-mesh, spin-polarised): 28 to 87 s each on 16 vCPUs (Intel Xeon), summing to 3.6 min.", "PBEsol+U single point, 8 runs (10 atoms, 3×3×3 k-mesh, spin-polarised): 6 to 12 s each on 4 vCPUs (Intel Xeon), summing to 69 s.", "PBEsol+U search for the lowest filling of the orbitals (10 atoms, 3×3×3 k-mesh, spin-polarised, light settings): 90 s on 4 vCPUs (Intel Xeon).", "Together these used 69 vCPU-minutes."]}}